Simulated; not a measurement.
{"formula": "NaSbH2Cl8", "space_group": "C2/m", "property": "electric field gradients and quadrupole couplings", "method": {"name": "r²SCAN+rVV10", "program": "dft", "known_error": "In our tests on 74 crystals, 83 quadrupole couplings of various elements lay typically 10% from the measured ones, and within 25% four times in five, though small ones can be far off."}, "notes": ["The gradients are for atoms at rest. Vzz is the tensor's principal value of largest size. A coupling is the size of eQVzz/h, for the isotope's tabulated quadrupole moment Q (Stone, IAEA, INDC(NDS)-0833, 2021). A site's number counts its element's sites in the structure's order.", "Spin–orbit coupling is left out, which can move the gradients at and beside Sb. In our tests it moved some heavy elements' by next to nothing, and Bi's in Bi₂Se₃ by over half.", "Our tests had no ²H.", "The remaining notes are on the crystal's structure and ground state.", "The gap of a halide in r²SCAN+rVV10 is typically 25 to 35% too narrow, by our tests."], "structure": {"cell": {"a": 9.911, "b": 7.491, "c": 7.718, "beta": 91.93}, "sites": [["Na", "2a", 0, 0, 0], ["Sb", "2c", 0, 0, 0.5], ["H", "4i", 0.2806, 0, 0.8133], ["Cl", "4i", 0.2396, 0, 0.5081], ["Cl", "4i", 0.2872, 0, 0.9818], ["Cl", "8j", 0.0019, 0.2278, 0.7193]], "relaxed_in": "r²SCAN+rVV10", "starting_structure": "a calculated one from the Alexandria database"}, "values": {"sites": {"Na": {"Vzz_1e21_V_per_m2": -0.44, "asymmetry": 0.05, "isotope": "23Na", "quadrupole_coupling_size_MHz": 1.12, "highest_NQR_line_MHz": 0.559}, "Sb": {"Vzz_1e21_V_per_m2": -4.01, "asymmetry": 0.04, "isotope": "121Sb", "quadrupole_coupling_size_MHz": 52.6, "highest_NQR_line_MHz": 15.8}, "H": {"Vzz_1e21_V_per_m2": 2.27, "asymmetry": 0.03, "isotope": "2H", "quadrupole_coupling_size_MHz": 0.157, "highest_NQR_line_MHz": 0.119}, "Cl1": {"Vzz_1e21_V_per_m2": 25.8, "asymmetry": 0.19, "Vzz_axis": "along a (towards a neighbouring Sb)", "isotope": "35Cl", "quadrupole_coupling_size_MHz": 50.9, "highest_NQR_line_MHz": 25.6}, "Cl2": {"Vzz_1e21_V_per_m2": 29.5, "asymmetry": 0.14, "Vzz_axis": "along c (towards a neighbouring H)", "isotope": "35Cl", "quadrupole_coupling_size_MHz": 58.3, "highest_NQR_line_MHz": 29.3}, "Cl3": {"Vzz_1e21_V_per_m2": 23.6, "asymmetry": 0.15, "Vzz_axis": "towards a neighbouring Sb", "isotope": "35Cl", "quadrupole_coupling_size_MHz": 46.6, "highest_NQR_line_MHz": 23.4}}}, "ground_state": {"method": "r²SCAN+rVV10", "program": "dft", "energy_above_hull_meV_per_atom": 5, "magnetic_order": "none"}, "notes_on_the_results": {"notes": ["By Löwdin's projections, Cl1's p orbital along the axis of Vzz holds 1.50 electrons, and the two across it 1.94 each on average; Cl2's p orbital along the axis of Vzz holds 1.40 electrons, and the two across it 1.97 each on average; Cl3's p orbital along the axis of Vzz holds 1.53 electrons, and the two across it 1.95 each on average. These counts move charge from anions to cations, so they compare only between sites with like neighbours, and to about 0.03 electron. In our tests such counts followed large changes of a gradient, but not always those of about 10%.", "The remaining notes are on the crystal's structure and ground state.", "The crystal's relaxation began in space group P-1 with 12 atoms in the primitive cell, and ended within 0.03 Å of the higher symmetry of space group C2/m."]}, "run_times": {"this_property": ["r²SCAN+rVV10 single point with electric field gradients (12 atoms, 144 k-points): 17 s on 16 vCPUs (Intel Xeon).", "r²SCAN+rVV10 single point (12 atoms, 144 k-points): 24 s on 16 vCPUs (Intel Xeon).", "Together these used 11 vCPU-minutes."]}}